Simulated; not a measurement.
{"formula": "HgSnSe", "space_group": "P3m1", "property": "surface energy and work function", "of": {"face": "(1 0 -1 0)", "terminations": ["half a plane of Sn, with Se at 1.22 Å beneath it as cut", "half a plane of Sn, with Hg at 1.22 Å beneath it as cut"]}, "method": {"name": "r²SCAN+rVV10 on a slab", "program": "dft", "known_error": "In our r²SCAN tests, work functions were 0.2 eV too low on average and up to 0.7 (37 faces of 16 crystals), and five elements' mean surface energies within 21% of measurement; compounds' are untested."}, "notes": ["The surface stress is rough: in our test on one face of a metal, it went from 0.8 to 1.9 N/m with the mesh and the thickness.", "The cut leaves half of one plane on each side, and a face that ends in a whole plane can have very different values.", "The cut breaks 6.7 Hg–Sn (3.08 Å), 6.7 Sn–Se (2.83 Å) and 4.4 Hg–Se (3.17 Å) bonds per nm², for the two new faces together.", "The slab's two sides differ, so its energy and stress are their means, and any pair of numbers is in the order of the terminations.", "The slab is bare and stoichiometric. A learned potential (PET-OMat) chose its cut and starting positions, from which r²SCAN+rVV10 relaxed it, with its middle held. A reconstruction may have been missed, and no other thickness was tried.", "The values leave out spin–orbit coupling."], "caution": "Some of these results are doubtful; see the notes after them.", "structure": {"cell": {"a": 4.23, "c": 5.324}, "sites": [["Hg", "1a", 0, 0, 0], ["Sn", "1b", "1/3", "2/3", 0.3514], ["Se", "1c", "2/3", "1/3", 0.6195]], "relaxed_in": "r²SCAN+rVV10", "starting_structure": "a calculated one from the Alexandria database", "slab": {"atoms": 24, "thickness_A": 14.7, "surface_cell": {"a": 5.32, "b": 8.46, "gamma": 90.0}}}, "values": {"mean_surface_energy_J_per_m2": 0.42, "work_function_eV": null, "mean_tensile_surface_stress_averaged_over_directions_N_per_m": 0.2, "outer_atoms_move_out_from_slab_middle_A": [{"Sn": -0.33}, {"Sn": -0.32}]}, "ground_state": {"method": "r²SCAN+rVV10", "program": "dft", "energy_above_hull_meV_per_atom": 82, "magnetic_order": "none"}, "notes_on_the_results": {"notes": ["The crystal has next to no gap, but the slab has one of 0.22 eV, and its Fermi level is taken at the middle of that. So its levels are unreliable, and aren't given as values.", "Another cut of this face gives 0.48 J/m², as the mean of its two sides.", "The remaining notes are on the crystal's structure and ground state.", "Another structure of this formula, one from Alexandria in space group Cmme, lies 39 meV per atom below the crystal.", "The ground state's bands, in r²SCAN+rVV10, touch or overlap only slightly, and that functional can close a real gap.", "Spin–orbit coupling takes the ground state's density of states at the Fermi level from 0.13 to 0.15 per eV per atom."]}, "run_times": {"this_property": ["The learned potential PET-OMat, first guess at the structure, which DFT may not use (3 atoms): 7 s on 4 vCPUs (AMD EPYC).", "The learned potential PET-OMat, screening and relaxations of candidate slabs, 3 runs (at most 112 atoms): from 38 s (1 face) to 3.4 min (13 faces) on 16 vCPUs, summing to 4.8 min.", "r²SCAN+rVV10 relaxation in a fixed cell, 6 runs (cell with vacuum): from 18 s (9 atoms, 81 k-points, 5 steps) to 2.5 min (21 atoms, 36 k-points, 10 steps) on 16 vCPUs, summing to 7.2 min.", "r²SCAN+rVV10 single point, 7 runs: from 33 s (12 atoms, 143 k-points, cell with vacuum) to 1.8 min (24 atoms, 77 k-points, cell with vacuum) on 16 vCPUs (Intel Xeon), summing to 7.8 min.", "r²SCAN+rVV10 single point, 4 runs: from 20 s (9 atoms, 169 k-points, cell with vacuum) to 2.1 min (3 atoms, 2,418 k-points) on 4 vCPUs (Intel Xeon), summing to 4.4 min.", "r²SCAN+rVV10 single point with band energies, 3 runs (cell with vacuum): from 73 s (21 atoms, 78 k-points, bands at 21 k-points) to 3.5 min (24 atoms, 77 k-points, bands at 22 k-points) on 16 vCPUs, summing to 7.1 min.", "Together these used 7.5 vCPU-hours.", "These runs were for 6 cuts of its faces together."]}}